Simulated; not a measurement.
{"defect": "La in place of Hf", "place": "10.4 Å from the electrode's outer plane at interface 1, in the monoclinic HfO₂", "stack": "monoclinic HfO₂(010) between Mo(110) electrodes", "series": ["La in place of the oxide's cation, in a stack of monoclinic HfO₂(010) between Mo(110) electrodes, by its depth", "Impurities in place of the oxide's cation in the middle of the oxide, in a stack of monoclinic HfO₂(010) between Mo(110) electrodes, by the element", "La in place of the oxide's cation in the middle of the oxide, for monoclinic HfO₂ between electrodes, by the electrode"], "model": "The clean cell has 243 atoms and an area of 107 Å², with sides of 10.6 and 10.2 Å. It repeats the electrode and the oxide with no vacuum, so it's a shorted capacitor with two interfaces, whose outer planes of metal are 21.0 Å apart. The electrode is 5 atomic planes of bcc Mo(110). It's strained by +2.5% and −1.0% in the plane, to fit the oxide, which has r²SCAN's lattice. The oxide has its exact formula, with no further oxygen for the electrode. From interface 1 to 2, its planes of 8 cations have 8, 16, 16, 16, 16, 16, 16 and 8 O atoms before, between and after them. The learned potential PET-MAD annealed its faces from 2200 K, with springs that kept the electrode whole and the layers from mixing. r²SCAN took the lowest of 3 such stacks, tried 14 local disturbances on it (none of the last round lowered it by over 0.06 eV), and relaxed its atoms and period. It is one model, and a real interface has many structures.", "method": "Plane-wave PAW DFT, with waves that fade out about a cutoff of 510 eV and end at 561, a shifted 2×2×1 k-mesh and 0.2 eV of Gaussian smearing, extrapolated to none. The meta-GGA r²SCAN and the screened hybrid HSE06 each relaxed all the atoms, and the meta-GGA LAK is a single point on r²SCAN's structures. Each functional's last run had a search for lower electronic states, and a free spin unless a note says otherwise. A hybrid gives the oxide the widest gap of these, and is the least suited to the metal. The learned potential PET-MAD relaxed 14 starts at this site. r²SCAN relaxed 3 of the resulting forms, and then the lowest with its ions moved as for a higher and a lower charge. HSE06 began from r²SCAN's lowest, from any near rival of another charge, and with those moves if a level lay near the Fermi level. Before r²SCAN's lowest form was chosen, another learned potential relaxed 64 distortions of the best so far, which gave no new form to try. The lattice is the clean stack's. Every formation energy includes r²SCAN's step to a 4×4×1 mesh, which is +0.01 eV. The oxide's band edges are its bulk's in the same functional, lined up by the potential at its inner atoms. The cell is neutral, so any charge on the defect comes from the electrodes, whose Fermi level sets it. Every value is for this cell's 9.4 × 10¹³ defects per cm², with no correction to a lone defect. Inside the oxide that density favours smaller charges, lowers a positive defect's levels and raises a negative one's. No value has vibrations or temperature.", "known_errors": "Against 10 measured barriers for electrons, in stacks with stoichiometric interfaces, HSE06 was 1.34 eV off on average (42% of their size), mostly too low. That failed our check, as it did no better between like cases than predicting no change. Against 8 measured barriers for electrons, in stacks with oxidised interfaces, HSE06 was 0.80 eV off on average (25% of their size), mostly too low. That failed our check, as it did no better between like cases than predicting no change. A defect's shift of the barrier had the measured sign in 9 of 9 cases in HSE06, as a median over sites, though 7 of those medians were under 0.1 eV. No formation energy or size of a shift was checked. Where this model's barriers differ from a real gate's, a defect inside the oxide can take another charge there, and its energy differs by about its charge times that. In r²SCAN, doubling the cell's area (at one k-point) lowered the formation energies of charged defects inside the oxide by 0.07 to 0.21 eV in HfO₂ (four cases, averaging 3.5% of their mean size) and by 0.4 to 0.5 eV in SiO₂ (three, 23%). It moved two in amorphous Al₂O₃ by −0.1 and +0.7 eV, the second of which had rebuilt the small cell's glass, and two at an interface by up to 0.06 eV. A harder search, from other random starts, agreed within 0.02 eV in 22 of 23 sampled cases, and lowered one O vacancy in a glass by 1.4 eV (23%). Both used only PET-MAD. Further starts from another learned potential lowered 5 of 50 cases by over 0.1 eV, by a median of 0.4 eV (19%) and up to 4.8, and the method says whether this case had those. No search annealed, so a lower form can still be missed, above all in a glass.", "conventions": "A formation energy exchanges atoms with double hcp La and hcp Hf. A solid element has its r²SCAN structure and no spin, and a hybrid's energy for a metal is a doubtful zero. Edges and peaks count from the Fermi level, and the near atoms' places from the defect, with z rising through the oxide from interface 1 to 2. The barrier runs from the Fermi level to the oxide's conduction edge, and HSE06's is for its own relaxed stack. The bands' shift fades towards a far electrode because the two are shorted. A peak is one in the density of Kohn–Sham states on the oxide's atoms near the defect, between −5 and +2.8 eV, and isn't a charge transition level. An orbital of both spins that lay wholly on those atoms would count as two states. The defect's charge state counts from the clean site, and is inferred from the count of electrons, the spin and the electrode's gain of Bader electrons, where those agree. Other charge states are given if they were found within 0.7 eV in r²SCAN, or 0.35 in HSE06. The electrode's gain is a tenth to four fifths of the charge, since the oxide's polarisation offsets part of it, and its outer layer can take part.", "the_site_in_the_clean_stack_in_r²SCAN": [{"atom": "Hf156", "bonds_angstrom": ["O 2.05", "O 2.05", "O 2.15", "O 2.15", "O 2.17", "O 2.23", "O 2.24"], "bader_charge": 2.73}], "formation_energy_eV": {"HSE06": 0.93, "LAK": 1.39, "r²SCAN": 1.0}, "inferred_charge_state": {"HSE06": "−1", "LAK": "−1", "r²SCAN": "−1"}, "electron_barrier_of_the_clean_interface_eV": {"HSE06": 1.46, "LAK": 1.26, "r²SCAN": 1.12}, "agreement_of_the_functionals": {"formation_energy": "the same sign in all, with a spread of 0.46 eV, or 42% of its mean size"}, "relaxed_structure": {"HSE06": {"bonds_angstrom": {"La244": {"O164": 2.23, "O140": 2.27, "O168": 2.33, "O153": 2.4, "O150": 2.42, "O147": 2.42, "O173": 2.44}}, "largest_move_of_a_host_atom_angstrom": {"within 5 Å": 0.27, "beyond": 0.09}, "near_atoms_angstrom": {"La244": [0.0, 0.0, 0.0], "O164": [0.09, 1.97, 1.05], "O140": [-0.88, 1.03, -1.82], "O168": [-1.35, -1.06, 1.57], "O153": [2.0, 1.1, -0.75], "O150": [-1.47, -1.51, -1.18], "O147": [1.39, -1.49, -1.31], "O173": [1.48, -1.04, 1.64], "Hf161": [1.84, 2.8, 0.35], "Hf136": [-2.6, -0.01, -2.28], "Hf182": [-0.02, -2.36, 2.58], "Hf134": [-0.01, -2.29, -2.65], "Hf163": [2.64, -2.3, 0.34], "Hf137": [2.73, -0.02, -2.26], "O166": [0.83, -3.31, 0.96], "Hf162": [-2.68, -2.32, 0.37], "O152": [-3.42, 0.98, -0.68]}}, "r²SCAN": {"bonds_angstrom": {"La244": {"O164": 2.24, "O140": 2.28, "O168": 2.33, "O153": 2.41, "O150": 2.43, "O147": 2.43, "O173": 2.44}}, "largest_move_of_a_host_atom_angstrom": {"within 5 Å": 0.29, "beyond": 0.09}}}, "electrons": {"HSE06": {"oxide_edges_nearest_the_defect_in_the_clean_stack_eV": {"valence": -4.21, "conduction": 1.48}, "those_edges_as_the_layer_of_defects_shifts_them_eV": {"valence": -3.9, "conduction": 1.78}, "peaks_that_it_adds_in_that_gap": "none found", "bader_electrons_gained_by_the_electrode": -0.28, "bader_charges": {"La244": 2.18, "O164": -1.35, "O140": -1.34, "O168": -1.4, "O153": -1.35, "O150": -1.4, "O147": -1.4}, "their_changes_from_the_clean_stack": {"O164": 0.01, "O140": 0.02, "O168": 0.01, "O153": 0.01, "O150": 0.01, "O147": 0.01}, "spin_on_the_near_atoms_muB": 0.0, "shift_of_the_oxide's_bands_eV_by_distance_from_that_interface": {"4 Å": 0.11, "7 Å": 0.26, "11 Å": 0.3, "14 Å": 0.21, "17 Å": 0.1}}, "LAK": {"oxide_edges_nearest_the_defect_in_the_clean_stack_eV": {"valence": -3.53, "conduction": 1.27}, "those_edges_as_the_layer_of_defects_shifts_them_eV": {"valence": -3.23, "conduction": 1.57}, "peaks_that_it_adds_in_that_gap": "none found", "bader_electrons_gained_by_the_electrode": -0.27, "bader_charges": {"La244": 2.17, "O164": -1.35, "O140": -1.34, "O168": -1.4, "O153": -1.35, "O150": -1.4, "O147": -1.4}, "their_changes_from_the_clean_stack": {"O164": 0.01, "O140": 0.02, "O168": 0.02, "O153": 0.02, "O150": 0.01, "O147": 0.01}, "spin_on_the_near_atoms_muB": 0.0, "shift_of_the_oxide's_bands_eV_by_distance_from_that_interface": {"4 Å": 0.12, "7 Å": 0.26, "11 Å": 0.3, "14 Å": 0.2, "17 Å": 0.1}}, "r²SCAN": {"oxide_edges_nearest_the_defect_in_the_clean_stack_eV": {"valence": -3.46, "conduction": 1.13}, "those_edges_as_the_layer_of_defects_shifts_them_eV": {"valence": -3.16, "conduction": 1.42}, "peaks_that_it_adds_in_that_gap": "none found", "bader_electrons_gained_by_the_electrode": -0.25, "bader_charges": {"La244": 2.14, "O164": -1.33, "O140": -1.32, "O168": -1.37, "O153": -1.32, "O150": -1.38, "O147": -1.38}, "their_changes_from_the_clean_stack": {"O164": 0.01, "O140": 0.02, "O168": 0.02, "O153": 0.02, "O150": 0.01, "O147": 0.01}, "spin_on_the_near_atoms_muB": 0.0, "shift_of_the_oxide's_bands_eV_by_distance_from_that_interface": {"4 Å": 0.11, "7 Å": 0.25, "11 Å": 0.29, "14 Å": 0.19, "17 Å": 0.1}}}, "run_times": ["search of the defect's forms with the learned potential PET-MAD (243 atoms): 167 s on 16 vCPUs (AMD EPYC).", "relaxation with r²SCAN (243 atoms): 127 s on 16 vCPUs (AMD EPYC).", "single point with r²SCAN, 4 runs (243 atoms): 264 to 840 s each on 32 vCPUs (AMD EPYC).", "relaxation with r²SCAN, 5 runs (243 atoms): 433 to 917 s each on 32 vCPUs (AMD EPYC).", "relaxations with a learned potential, and not DFT (243 atoms): 13 s on one shared H100.", "single point with HSE06, 3 runs (243 atoms): 216 to 256 s each on one H200.", "relaxation with HSE06 (243 atoms): 44 s on one H100.", "relaxation with HSE06 (243 atoms): 70 s on one H200.", "single point with LAK, 2 runs (243 atoms): 887 to 3,013 s each on 32 vCPUs (AMD EPYC, Intel Xeon)."]}